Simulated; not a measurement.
{"formula": "MgPd2Ag6", "space_group": "C2/m", "property": "electric field gradients and quadrupole couplings", "method": {"name": "r²SCAN", "program": "our DFT code", "known_error": "In our tests on 74 crystals, 83 quadrupole couplings of various elements lay typically 10% from the measured ones, and within 25% four times in five, though small ones can be far off."}, "notes": ["The gradients are for atoms at rest. Vzz is the tensor's principal value of largest size. A coupling is the size of eQVzz/h, for the isotope's tabulated quadrupole moment Q (Stone, IAEA, INDC(NDS)-0833, 2021). A site's number counts its element's sites in the structure's order.", "The gradient at Pd is what is left of large parts that cancel. In our repeats of gradients over 0.3 × 10²¹ V/m² that passed our other checks, our DFT code's and VASP's sizes differed by over a quarter at 3 of 36 sites of Pd and 12 of 55 of Pt."], "caution": "Some of these results are doubtful; see the notes after them.", "structure": {"cell": {"a": 12.412, "b": 3.981, "c": 6.4, "beta": 108.69}, "sites": [["Mg", "2a", 0, 0, 0], ["Pd", "4i", 0.4474, 0, 0.6768], ["Ag", "4i", 0.1089, 0, 0.661], ["Ag", "4i", 0.223, 0, 0.3356], ["Ag", "4i", 0.3341, 0, 0.9993]], "relaxed_in": "r²SCAN", "starting_structure": "a calculated one from the Alexandria database"}, "values": {"sites": {"Mg": {"Vzz_1e21_V_per_m2": 0.82, "asymmetry": 0.21, "Vzz_axis": "along a", "isotope": "25Mg", "quadrupole_coupling_size_MHz": 3.96, "highest_NQR_line_MHz": 1.18}, "Pd": {"Vzz_1e21_V_per_m2": -2.82, "asymmetry": 0.13, "isotope": "105Pd", "quadrupole_coupling_size_MHz": 45.0, "highest_NQR_line_MHz": 13.5}, "Ag1": {"Vzz_1e21_V_per_m2": 2.08, "asymmetry": 0.86}, "Ag2": {"Vzz_1e21_V_per_m2": 1.83, "asymmetry": 0.41}, "Ag3": {"Vzz_1e21_V_per_m2": 3.44, "asymmetry": 0.94}}}, "ground_state": {"method": "r²SCAN", "program": "our DFT code", "energy_above_hull_meV_per_atom": 35, "magnetic_order": "none"}, "notes_on_the_results": {"notes": ["At Pd, Ag1, Ag2 and Ag3, a coarser mesh of k-points may change the gradient by up to a quarter, or by 0.04 × 10²¹ V/m² where it is small.", "Where the asymmetry is near 1, Vzz's sign and axis say little."]}, "run_times": {"this_property": ["Our DFT code, r²SCAN single point with electric field gradients, 2 runs (9 atoms): 20 s (1,280 k-points) and 45 s (3,087 k-points) on 16 vCPUs (AMD EPYC)."]}}